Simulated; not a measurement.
{"formula": "Cs3Pr(PO4)2", "space_group": "P-3m1", "property": "refractive index and optical absorption", "method": {"name": "r²SCAN by independent particles, moved to HSE06's gap, without excitons, local fields, phonons or spin–orbit coupling", "program": "our DFT code", "known_error": "We have no test with 4f electrons held in the core, and in our tests on 54 other crystals with direct gaps over 1.2 eV, it missed the refractive index measured below the gap by 3% on average."}, "notes": ["The 4f electrons of Pr are held in the core, so every transition from or to them is missing, and the real crystal can absorb light below these onsets.", "The onsets share the error of HSE06's gap. In our tests on 19 crystals other than halides to which it gave over 6 eV, HSE06 missed the measured gap, mostly an edge of absorption, by 0.65 eV on average, and was usually too narrow.", "The remaining notes are on the crystal's structure and ground state.", "Pr is calculated as trivalent, with its 4f electrons held in the core, so their moment and levels are left out. Its PAW file is pslibrary's, regenerated with an added f projector that was set by agreement with VASP.", "Pr's filled 4f level can really lie above the anions' bands, and narrow the gap greatly.", "The gap in r²SCAN is usually too narrow, unless a real 4f level lies inside it."], "structure": {"cell": {"a": 5.913, "c": 8.653}, "sites": [["Cs", "1a", 0, 0, 0], ["Cs", "2d", "1/3", "2/3", 0.2311], ["Pr", "1b", 0, 0, 0.5], ["P", "2d", "1/3", "2/3", 0.7193], ["O", "2d", "1/3", "2/3", 0.8953], ["O", "6i", 0.1907, 0.8093, 0.658]], "relaxed_in": "r²SCAN", "starting_structure": "a calculated one from the Alexandria database"}, "values": {"refractive_index_at_long_wavelengths": 1.67, "electronic_permittivity": 2.79, "refractive_index_at_589_nm": 1.69, "refractive_index_at_589_nm_by_polarisation": {"across c": 1.69, "along c": 1.67}, "birefringence_at_long_wavelengths": 0.019, "birefringence_at_589_nm": 0.021, "abbe_number": 59, "onset_of_direct_absorption_at_1_per_μm_eV": 6.41, "onset_above_band_gap_eV": 0.11, "onset_of_direct_absorption_at_10_per_μm_eV": 6.89, "direct_absorption_at_589_nm_per_μm": 0, "efficiency_of_an_ideal_solar_cell_0.5_μm_thick_by_direct_absorption_percent": 0.0}, "ground_state": {"method": "r²SCAN", "program": "our DFT code", "energy_above_hull_meV_per_atom": 0, "magnetic_order_without_4f_moments": "none"}, "notes_on_the_results": {"notes": ["Every transition is moved up by 1.05 eV, which makes the least direct gap 6.38 eV, as in HSE06. The band gap in HSE06 is 6.30 eV, and without phonons nothing is absorbed between the two.", "The transition across r²SCAN's least direct gap, at Γ, is allowed: its Kane energy 2|p|²/m is 1.16 eV, as a mean over polarisations (1.7 across c and 0.00 along c). That is summed over the 2 transitions within about 0.03 eV of the lowest.", "Some polarisation reaches 1 per μm at 6.39 eV, and at 6.80 eV all of them do, a spread of 0.41 eV. By axis, it is first reached at 6.39 eV across c and 6.80 eV along c.", "Up to 13 eV, the mean ε₂, smoothed by 0.1 eV, has peaks of 1.8 at 7.4 eV, 2.0 at 8.4 eV, 3.0 at 10.0 eV and 2.4 at 12.1 eV."]}, "run_times": {"this_property": ["Our DFT code, HSE06 single point with band energies (14 atoms, 36 k-points, bands at 4 k-points): 97 s on 16 vCPUs (Intel Xeon).", "Our DFT code, r²SCAN single point with independent-particle optics (14 atoms, 100 k-points, 105 bands, k·p interpolation between the k-points): 46 s on 4 vCPUs (Intel Xeon).", "Our DFT code, r²SCAN single point with independent-particle optics (14 atoms, 100 k-points, 1 k-point for the optics, 36 empty bands): 19 s on 4 vCPUs (Intel Xeon).", "Together these used 30 vCPU-minutes."]}}